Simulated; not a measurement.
{"film": "amorphous In–Ga–Zn oxide (In:Ga:Zn = 10:1:1)", "defect": "two H in an oxygen vacancy", "method": "Plane-wave PAW DFT in VASP 6.6.1, with the potentials In_d, Ga_d_GW, Zn, O and H, at 450 eV, in a periodic amorphous cell of about 72 metal atoms, made self-consistent at the one k-point (¼, ¼, ¼). Each run begins with a rough one in PBEsol, which in a charged cell gives a BRMIX warning, as it starts from neutral atoms. Every run is a single point at a structure that r²SCAN relaxed in our DFT code, in a cell that a learned potential had quenched. A defect's structure is a minimum from a search about one site. It needn't be the lowest there, nor its charge the stable one. The cell has one defect for about 100 O, and a uniform background cancels any charge. Its O are matched to the perfect film's by the least movement, which also names any vacant site, and a distance from the defect is from the nearest of that site and its H. r²SCAN and LAK are meta-GGAs, and HSE06 is a screened hybrid. A quadrupole coupling, as NMR sees it, is C_Q = eQV_zz/h, where V_zz is the largest principal value in size of the electric field gradient at the nucleus, with the atoms at rest and no spin. η is that tensor's asymmetry, from 0 to 1, and near 1 the sign of C_Q means little. Q is 2.85783 for ²H, −25.58 for ¹⁷O, 772 for ¹¹⁵In, 107 for ⁷¹Ga and 122 for ⁶⁷Zn, in mb (Pyykkö, Mol. Phys. 116, 1328, 2018), the last good to 8%. The cores are frozen, so their polarisation is left out. The atoms described are any H, any hydroxyl's O, the nearest metal to any H on metal and, where electrons are trapped, the nearby metal or pair of metals whose spheres gain most s electrons in r²SCAN. Beside an H, those must also match the metals that hold the electrons in our DFT code. If that leaves no O or no metal, the most changed one is added, which is that within 4 Å whose 1s level the defect moves most, up or down. In, Ga and Zn count as bonded to O within 2.65, 2.35 and 2.5 Å, and to H within 2.45, 2.2 and 2.25, and H to O within 1.3.", "film's_making": "The film is modelled by 7 cubic, periodic and stoichiometric cells of 177 atoms, with no surface and no hydrogen of their own. A learned potential cooled each from a melt, at 30 K/ps from 1,900 to 700 K, at no pressure. Most compositions were cooled more slowly, but those like this one then tend to crystallise. 1 more of this film's cells was dropped for beginning to crystallise. r²SCAN relaxed the cells to zero pressure, though a cube keeps a shear stress of about 1 GPa, and aged them: it put a vacancy (neutral, and +2) or a proton at each O, or a hydride beside each metal atom, relaxed, undid that and relaxed again, and kept any form that was over 0.04 eV lower with no O–O or metal–metal bond. A wider search can still find lower ones. A sputtered or ALD film isn't made so, and its structure may differ.", "known_errors": "Against PySCF's r²SCAN with all electrons in 11 small molecules, the gradients at In, Ga and Zn were on average 10 to 12% too small with the usual potentials, and 2 to 4% with semicore ones, which free the next s and p shells. With either they were about 4% too small at O, and 3% too large at H. In four cells of amorphous InGaZnO₄, semicore potentials raised In's by 10%, Ga's by 9% and Zn's by 4%. No value here is corrected for that. In five defects' cells with the usual potentials, a cutoff of 600 eV or four k-points moved an element's in r²SCAN by under 1% on average. No larger cell was tried, and no second code has repeated a film.", "lab_check": "Against seven measured couplings of Zn, Ga and O in crystalline oxides and hydroxides, r²SCAN's median miss was 20%, which misses our bar of 15%, LAK's 20% and HSE06's 18%. r²SCAN's were 20 to 26% too small at three Ga, 43% at the one Zn, and up to 17% too large at three O. With semicore potentials, which we tried afterwards, its median miss was 18%. We found none at In or H, or in a film.", "series": "Quadrupole couplings: pairs of H in oxygen vacancies in amorphous In–Ga–Zn oxide (In:Ga:Zn = 10:1:1)", "cell": {"name": "cell 6, site 122", "atoms_with_no_defect": "In60 Ga6 Zn6 O105", "side_Å": 13.31, "film's_density_g/cm³": 6.57}, "charge": "0", "hydrogen_is": "two H on metals", "metals_about_the_vacant_site_in_the_perfect_film": "Ga2Zn", "atoms_within_4_Å_of_the_defect_or_described_below,_by_their_numbers_in_this_cell,_xyz_in_Å": "the vacant site: -0.44 0.11 0.48; H 176: 0.00 0.00 0.00; H 177: 2.79 1.04 -0.85; Ga 62: 0.38 -1.16 -1.02; Ga 61: 0.41 0.76 1.72; In 31: 1.67 2.48 -1.04; O 78: -0.55 -0.84 2.27; In 38: 3.38 -0.56 0.33; Zn 69: -2.31 -0.46 1.37; O 121: 0.17 2.29 0.54; O 147: 2.18 -1.40 -1.16; O 128: -0.20 -2.71 -0.17; O 137: -0.42 -0.84 -2.60; O 106: -2.91 1.29 0.98; O 85: 2.75 3.39 0.66; O 163: 5.52 1.48 -1.27; O 83: 0.15 1.74 -2.28; O 151: 2.21 0.36 1.90; Ga 65: -1.42 0.79 -2.48; O 162: 4.80 0.59 1.35; O 108: 2.90 1.79 -3.87; O 92: 0.17 1.95 3.05; O 109: 2.96 4.09 -1.91; In 27: 4.52 3.96 -0.42; O 156: -2.97 -0.30 -1.85; O 107: 4.96 -1.70 -0.77; In 51: 3.75 2.23 2.30; In 57: 0.52 -3.00 1.86; In 3: -1.43 3.46 -0.45; O 73: -3.37 -2.01 0.77; Zn 66: 0.99 1.69 -4.00; O 122: -2.46 2.32 -1.80; In 9: 3.91 0.07 -4.35; In 23: 3.57 -2.41 -2.39", "about_this_form": ["The film doesn't go back once this defect is undone, so its changes include a lasting rearrangement."], "nuclei": [{"nucleus": "²H of atom 176", "is": "an H on metal", "neighbours_(and_how_many_O_each_metal_has)": "Ga at 1.59 Å (3 O), Ga at 1.92 Å (4 O); nearest O at 2.36 and 2.48 Å", "C_Q_MHz": {"r²SCAN": 0.084, "LAK": 0.088, "HSE06": 0.087}, "η": {"r²SCAN": 0.11, "LAK": 0.11, "HSE06": 0.12}}, {"nucleus": "²H of atom 177", "is": "an H on metal", "neighbours_(and_how_many_O_each_metal_has)": "In at 1.83 Å (5 O), In at 2.08 Å (5 O); nearest O at 2.53 and 2.79 Å", "C_Q_MHz": {"r²SCAN": 0.062, "LAK": 0.064, "HSE06": 0.064}, "η": {"r²SCAN": 0.09, "LAK": 0.09, "HSE06": 0.1}}, {"nucleus": "¹⁷O of atom 108", "is": "the most changed O within 4 Å", "neighbours_(and_how_many_O_each_metal_has)": "Zn at 1.92 Å (4 O), In at 2.05 Å (5 O), In at 2.15 Å (6 O)", "from_the_defect_Å": 3.11, "in_the_perfect_film": "Zn at 1.99 Å (4 O), In at 2.14 Å (5 O), In at 2.26 Å (6 O), In at 2.29 Å (6 O)", "moved_from_there_Å": 0.6, "in_the_perfect_film_in_r²SCAN": {"C_Q_MHz": 2.06, "η": 0.79}, "C_Q_MHz": {"r²SCAN": -4.7, "LAK": -4.37, "HSE06": -5.01}, "η": {"r²SCAN": 0.93, "LAK": 0.89, "HSE06": 0.92}}, {"nucleus": "⁷¹Ga of atom 62", "is": "the nearest metal to an H on metal", "neighbours": "O at 1.80, 1.83 and 1.86 Å; H at 1.59 Å; nearest metal Ga at 3.03 Å", "from_the_defect_Å": 1.59, "in_the_perfect_film": "O at 1.82, 1.85, 1.86 and 1.88 Å; nearest metal Ga at 3.06 Å", "moved_from_there_Å": 0.32, "in_the_perfect_film_in_r²SCAN": {"C_Q_MHz": 12.2, "η": 0.68}, "C_Q_MHz": {"r²SCAN": 9.3, "LAK": 9.3, "HSE06": 9.8}, "η": {"r²SCAN": 0.83, "LAK": 0.84, "HSE06": 0.84}}, {"nucleus": "¹¹⁵In of atom 31", "is": "the nearest metal to an H on metal", "neighbours": "O at 2.10, 2.18, 2.21, 2.25 and 2.43 Å; H at 1.83 Å; nearest metal Zn at 3.14 Å", "from_the_defect_Å": 1.83, "in_the_perfect_film": "O at 2.04, 2.16, 2.22, 2.25, 2.26 and 2.43 Å; nearest metal Zn at 2.95 Å", "moved_from_there_Å": 0.57, "in_the_perfect_film_in_r²SCAN": {"C_Q_MHz": -269, "η": 0.54}, "C_Q_MHz": {"r²SCAN": 152, "LAK": 151, "HSE06": 159}, "η": {"r²SCAN": 0.64, "LAK": 0.65, "HSE06": 0.64}}], "other_atoms_within_4_Å": {"columns": "the atom (and its neighbours), its distance from the defect in Å, C_Q in MHz in the perfect film in r²SCAN, the same here in r²SCAN, LAK and HSE06, and η here in r²SCAN", "rows": ["Ga 61 (4 O and 1 H, was 4 O) 1.64 15.4 -11.1 -11.2 -11.4 0.31", "O 78 (In2GaZn, was In3Ga) 2.03 3.38 -2.37 -2.24 -2.52 0.89", "In 38 (5 O and 1 H, was 5 O) 2.08 130 -226 -225 -241 0.43", "Zn 69 (4 O) 2.15 25.0 23.2 23.7 23.6 0.66", "O 121 (In3Ga, was In4) 2.27 1.90 -2.73 -2.59 -2.79 0.06", "O 147 (In2Ga) 2.53 4.54 5.28 4.90 5.57 0.49", "O 128 (In3Ga) 2.72 -2.76 -1.75 -1.60 -1.84 0.76", "O 137 (InGa2) 2.77 6.52 6.36 5.94 6.57 0.03", "O 106 (In2Zn) 2.78 -2.86 2.59 2.42 2.75 0.64", "O 85 (In4, was In3) 2.79 5.53 2.41 2.27 2.56 0.64", "O 163 (In3) 2.80 2.49 2.72 2.52 2.88 0.51", "O 83 (InGaZn, was In2GaZn) 2.88 4.05 5.63 5.29 5.83 0.78", "O 151 (In3Ga) 2.90 -2.87 -2.01 -1.91 -2.11 0.38", "Ga 65 (5 O) 2.96 23.5 24.9 25.1 25.8 0.24", "O 162 (In3Zn) 3.02 -2.74 2.82 2.68 2.95 0.16", "O 92 (In2Ga) 3.23 5.26 4.98 4.57 5.26 0.47", "O 109 (In4) 3.23 -3.08 -1.97 -1.81 -2.12 0.46", "In 27 (5 O) 3.43 -222 315 315 331 0.23", "O 156 (In3Ga) 3.46 3.47 3.54 3.35 3.66 0.48", "O 107 (In3Ga) 3.50 2.34 -2.70 -2.58 -2.78 0.14", "In 51 (6 O) 3.51 168 211 209 222 0.63", "In 57 (6 O) 3.53 167 222 219 235 0.94", "In 3 (5 O) 3.62 -330 -268 -265 -282 0.48", "O 73 (In3Zn) 3.62 -1.19 1.42 1.37 1.44 0.78", "Zn 66 (4 O) 3.68 -16.4 22.7 23.0 23.0 0.26", "O 122 (In3Ga) 3.76 -2.71 -2.43 2.27 -2.60 0.96", "In 9 (5 O) 3.80 -108 276 272 291 0.14", "In 23 (5 O) 3.86 -440 -233 -230 -247 0.46"]}, "run_times": ["r²SCAN ground state, with core levels and field gradients, in VASP, 2 runs (177 to 178 atoms): 452 to 793 s each on 16 vCPUs (AMD EPYC, Intel Xeon).", "LAK ground state, with core levels and field gradients, in VASP (178 atoms): 2,194 s on 16 vCPUs (AMD EPYC).", "HSE06 ground state, with core levels and field gradients, in VASP (178 atoms): 3,726 s on 16 vCPUs (AMD EPYC)."]}